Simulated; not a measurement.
{"formula": "SrSnBi4", "space_group": "C2/m", "property": "orbital make-up of the electronic states", "method": {"name": "r²SCAN+rVV10, with Löwdin's projections of the states", "program": "our DFT code", "known_error": "In our tests on 61 crystals, our DFT code and VASP agreed within 0.05 eV on a centre and 1 point on a share nine times in ten, but another choice of orbitals often changes a share by 10 to 60% of itself, and typically moves a centre by 0.1 eV, or by 0.3 for an early metal's d and 0.7 for a metal's p."}, "notes": ["Our DFT code projects the states on free atoms' orbitals, made orthogonal by Löwdin's method, and our own script averages over energy, so counts and shares are approximate.", "A shell's centre is the mean energy of the middle 80% of its filled states, over all its element's atoms, and its marks are the means around their 10% and 90% points. Its count includes its share of the bonds, so a formally empty shell has one too.", "Energies are from the Fermi level, and states are counted down to −17 eV. A shell may have gaps between its marks, so its centre is a mean and needn't be a level. Weight in a distant band can pull a mark far out, and the centre too.", "Densities of states are of both spins, and are converged to about 5%, except beside narrow peaks and in dips. Those at the Fermi level are averaged over about 0.1 eV, so beside a steep edge they take in its tail.", "The rest of the states lies in shells that aren't named, such as most elements' outer s, or in no orbital, as between the atoms. Most metals' empty p shells aren't projected on, so their neighbours' counts and shares take in part of that weight.", "The empty d shell of Sr is projected on for the shares, and not for the counts.", "The d shell of Sr is wide enough to take in part of the neighbours' states, so its weight at the Fermi level can be too high.", "These states are calculated without spin–orbit coupling, which would split Bi 6p and Sn 5p."], "structure": {"cell": {"a": 16.198, "b": 8.127, "c": 6.483, "beta": 108.88}, "sites": [["Sr", "4i", 0.1994, 0, 0.2877], ["Sn", "4i", 0.4314, 0, 0.6715], ["Bi", "4g", 0, 0.2084, 0], ["Bi", "4i", 0.2945, 0, 0.8984], ["Bi", "8j", 0.1218, 0.1975, 0.6824]], "relaxed_in": "r²SCAN+rVV10", "starting_structure": "a calculated one from the Alexandria database"}, "values": {"filled_shells": {"Sn 5s": {"electrons_per_atom": 1.7, "centre_eV": -6.65, "lower_mark_eV": -9.8, "upper_mark_eV": -1.6}, "Sn 5p": {"electrons_per_atom": 2.4, "centre_eV": null, "lower_mark_eV": null, "upper_mark_eV": -0.8}, "Bi 6s": {"electrons_per_atom": 1.9, "centre_eV": -10.93, "lower_mark_eV": -12.6, "upper_mark_eV": -6.6}, "Bi 6p": {"electrons_per_atom": 3.4, "centre_eV": -2.6, "lower_mark_eV": -6.2, "upper_mark_eV": -0.7}}, "states_at_the_fermi_level_per_eV_per_atom": 0.34, "mean_states_per_eV_per_atom_in_ranges_from_the_fermi_level": {"−1.5 to 0 eV": 0.52, "−0.3 to 0 eV": 0.37, "0 to 0.3 eV": 0.4, "0 to 1.5 eV": 0.52}, "shares_at_the_fermi_level_percent": {"Bi 6p": 66, "Sn 5p": 13, "Sr 4d": 7, "Bi 6s": 6, "Sn 5s": 3, "the rest": 4}, "states_at_the_fermi_level_per_eV_per_atom_of_its_element": {"Sr 4d": 0.15, "Sn 5s": 0.062, "Sn 5p": 0.27, "Bi 6s": 0.03, "Bi 6p": 0.34}}, "ground_state": {"method": "r²SCAN+rVV10", "program": "our DFT code", "energy_above_hull_meV_per_atom": 121, "magnetic_order": "none"}, "notes_on_the_results": {"notes": ["Part of Sn 5p lies far down, among the s bands, which pull its lower mark down to −9.4 eV, and can pull its centre too, which comes out at −3.13 eV, so neither is given as a value.", "Within 1.5 eV of the Fermi level the density of states, per eV and atom and averaged over about 0.1 eV, is highest (0.74) at −1.35 eV. Within 1.5 eV of the Fermi level it is lowest (0.34) at the Fermi level."]}, "run_times": {"this_property": ["Our DFT code, r²SCAN+rVV10 single point with density of states, 2 runs (12 atoms, 150 k-points, 891-point k-mesh for the density of states): 78 s to 1.9 min each on 16 vCPUs (Intel Xeon).", "Of these, the runs added for the analysis of the shells (methods run: r²SCAN+rVV10) used 30 vCPU-minutes.", "Of these, the runs added for the analysis of the Fermi level (methods run: r²SCAN+rVV10) used 21 vCPU-minutes.", "A calculation may also rest on runs that weren't added for it."]}}